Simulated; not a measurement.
{"material": "amorphous Zr₄₄Hf₃₇Ta₁₉ oxide", "family": "amorphous high-κ oxides", "design": {"base": "Zr", "second": "Ta", "second_percent": 19, "third": "Hf", "third_percent": 37, "fourth": null, "fourth_percent": 0, "nitrogen": 0}, "nominal_atomic_percent": {"Hf": 11.95, "O": 67.69, "Ta": 6.14, "Zr": 14.22}, "method": "One cell of this glass, which learned potentials quenched from the melt and DFT then relaxed. One cell's values scatter about the glass's. Springs kept the hot anions from pairing. So fast a quench leaves more disorder than a real glass has, and the composition may really crystallise or unmix. VASP then calculated the cells in r²SCAN+rVV10 at one k-point, without spin. A cell counts as relaxed if no force is over 0.15 eV/Å. A learned potential proposes how the ions follow a strain or a field, and directions in which it slides are pinned. That can leave one cell's modulus a fifth too high. The moduli are Voigt's averages, an upper bound. Neighbours are counted within 1.32 times the cation's usual distance to its three nearest anions, and their means are over the cations. The mean bond length averages each kind of bond's median. The formation energy is from the elements' crystals and molecules, whose runs had their own cutoff and k-meshes, with no correction. The electrons' responses are plain r²SCAN's. The spectrum is of independent electrons on a finer mesh, with the empty bands raised by HSE06's shift. Tauc's line is fitted where α is 30,000 to 200,000 per cm, and no gap is given where it ends well below the cells' lowest transitions. The index is at 633 nm, from ε∞ in a finite field, with that spectrum's dispersion.", "check_against_measurements": {"summary": "Against measurements on dense films and bulk glasses of oxides and oxynitrides, this method's mean error, and its root-mean-square error in a change, were: density 1% low and 5% (45 cases); Young's modulus 18% low and 21% (29 cases); index 1% high and 3% (34 cases); dielectric constant κ 3% low and 37% (76 cases); Tauc gap 13% low and 23% (31 cases, and 1 with no value). Over amorphous materials of all sorts, they were 1% high and 2% for 50 bond lengths, and 1% high and 13% for 53 coordination numbers. No formation energy or thermal conductivity was compared.", "properties": {"density": {"bar": "met", "least_change_taken_as_resolved": "12%"}, "Young's modulus": {"bar": "missed, with an error in a change of 21% (23% among films), against a bar of 11% and 64% for predicting no change", "least_change_taken_as_resolved": "26%"}, "refractive index": {"bar": "missed, with an error in a change of 4.1% among films, against a bar of 3.5% and 19% for predicting no change", "least_change_taken_as_resolved": "7%"}, "dielectric constant κ": {"bar": "missed, with an error in a change of 37% (45% among films), against a bar of 15% and 90% for predicting no change", "least_change_taken_as_resolved": "57%"}, "Tauc gap": {"bar": "missed, with an error in a change of 23%, against a bar of 9% and 39% for predicting no change", "least_change_taken_as_resolved": "26%"}, "mean bond length": {"bar": "missed, with an error in a change of 2.7% among films, against a bar of 2% and 22% for predicting no change", "least_change_taken_as_resolved": "4%"}, "mean coordination number": {"bar": "missed, with an error in a change of 13% (15% among films), against a bar of 10% and 69% for predicting no change", "least_change_taken_as_resolved": "17%"}}}, "known_limit": "In the comparison with measurements, five of nine films with much La or Zr had a calculated κ of 1.6 to 1.8 times the measured one, though two of LaLuO₃ had a third too little. So a rise in κ that comes from adding either may not be real.", "atoms_in_the_cell": {"Hf": 12, "O": 67, "Ta": 6, "Zr": 14}, "density_g_per_cm3": 7.733, "youngs_modulus_gpa": 122.497, "mean_coordination": 6.438, "mean_bond_length_angstrom": 2.101, "formation_energy_ev_per_atom": -3.549, "static_dielectric_constant": 22.334, "refractive_index": 2.189, "tauc_gap_ev": 4.881, "bulk_modulus_gpa": 130.941, "shear_modulus_gpa": 45.569, "electronic_dielectric_constant": 4.625, "hse06_gap_between_levels_at_gamma_ev": 4.873, "failures": [], "structure_from_the_learned_potential": {"cubic_cell_side_angstrom": 10.657, "positions_angstrom": {"Hf": [[9.843, 5.99, 6.053], [3.914, 7.238, 0.664], [7.266, 6.187, 0.546], [4.283, 8.812, 3.728], [10.31, 6.028, 9.526], [1.25, 9.362, 5.804], [2.23, 2.065, 10.298], [6.478, 6.089, 4.183], [7.435, 0.798, 9.077], [7.931, 8.308, 8.566], [4.855, 2.638, 8.702], [7.095, 3.612, 6.296]], "O": [[7.896, 10.185, 6.991], [3.897, 3.353, 10.344], [6.504, 7.965, 6.985], [5.52, 10.221, 2.187], [10.416, 3.681, 2.083], [9.005, 9.75, 1.425], [2.345, 0.453, 6.308], [2.876, 8.393, 5.066], [1.384, 7.122, 9.042], [2.319, 2.5, 4.299], [0.426, 5.155, 7.67], [1.203, 10.487, 4.044], [9.211, 4.311, 9.277], [8.912, 7.509, 10.256], [9.728, 9.843, 5.301], [10.487, 8.417, 3.044], [0.86, 7.12, 5.694], [2.471, 4.494, 6.11], [10.11, 4.903, 4.407], [8.943, 4.042, 6.66], [4.265, 2.031, 6.659], [0.8, 6.588, 1.079], [3.244, 8.261, 2.227], [9.23, 7.02, 7.798], [1.341, 0.252, 9.613], [4.598, 4.47, 7.984], [5.208, 2.5, 2.83], [2.077, 3.006, 8.254], [3.06, 9.122, 7.662], [5.796, 7.722, 1.052], [0.411, 0.713, 1.779], [7.245, 1.778, 5.328], [0.121, 2.349, 10.166], [6.285, 8.159, 3.717], [1.307, 4.715, 10.128], [0.386, 2.175, 6.394], [9.648, 1.726, 4.178], [1.989, 5.533, 3.586], [6.798, 9.78, 0.048], [8.237, 7.029, 5.109], [4.437, 6.542, 4.399], [2.17, 2.864, 1.58], [9.145, 1.616, 8.033], [3.952, 6.325, 9.501], [8.873, 9.96, 9.282], [6.222, 5.414, 2.28], [5.864, 1.644, 10.302], [6.649, 6.84, 9.311], [9.178, 5.511, 0.813], [7.693, 10.289, 3.547], [0.405, 8.932, 0.119], [3.436, 8.944, 10.22], [6.73, 2.481, 7.974], [3.247, 0.738, 0.969], [0.487, 9.357, 7.65], [3.662, 5.31, 1.42], [8.473, 1.48, 0.02], [5.546, 10.054, 5.413], [7.549, 4.303, 4.362], [3.859, 0.231, 3.816], [3.668, 0.984, 9.03], [3.41, 6.604, 7.015], [7.965, 3.018, 2.191], [5.717, 10.323, 8.517], [8.126, 7.473, 2.064], [6.14, 5.377, 6.149], [6.769, 4.273, 0.066]], "Ta": [[9.193, 3.476, 3.561], [2.324, 2.437, 6.132], [1.721, 9.012, 9.061], [7.126, 9.164, 1.829], [10.051, 7.783, 1.364], [2.643, 6.262, 5.172]], "Zr": [[4.777, 10.55, 10.565], [2.543, 5.196, 8.412], [7.465, 8.945, 5.409], [5.848, 0.933, 3.819], [9.029, 3.393, 0.489], [10.517, 3.168, 8.178], [1.654, 4.798, 1.737], [9.118, 0.999, 6.134], [5.276, 6.423, 7.79], [10.174, 0.238, 10.563], [9.978, 10.41, 3.228], [4.286, 10.56, 7.057], [2.29, 1.113, 2.79], [5.213, 3.81, 1.298]]}}, "structure_relaxed_by_dft": {"cubic_cell_side_angstrom": 10.619, "positions_angstrom": {"Hf": [[9.797, 5.955, 6.029], [3.854, 7.19, 0.693], [7.248, 6.179, 0.523], [4.279, 8.795, 3.728], [10.28, 6.038, 9.459], [1.21, 9.31, 5.745], [2.216, 2.054, 10.252], [6.446, 6.071, 4.15], [7.408, 0.814, 9.08], [7.899, 8.305, 8.529], [4.837, 2.624, 8.665], [7.023, 3.608, 6.287]], "O": [[7.883, 10.139, 6.982], [3.859, 3.377, 10.269], [6.478, 7.956, 6.949], [5.482, 10.178, 2.193], [10.363, 3.633, 2.083], [8.985, 9.676, 1.418], [2.347, 0.429, 6.282], [2.863, 8.361, 5.057], [1.398, 7.088, 8.982], [2.287, 2.503, 4.276], [0.425, 5.136, 7.615], [1.2, 10.448, 4.026], [9.167, 4.326, 9.246], [8.866, 7.494, 10.209], [9.682, 9.791, 5.281], [10.466, 8.357, 3.042], [0.842, 7.096, 5.662], [2.481, 4.467, 6.089], [10.053, 4.905, 4.36], [8.893, 4.008, 6.628], [4.266, 2.026, 6.617], [0.897, 6.588, 1.054], [3.219, 8.263, 2.232], [9.202, 7.006, 7.756], [1.342, 0.245, 9.582], [4.621, 4.452, 7.936], [5.146, 2.507, 2.829], [2.077, 2.974, 8.213], [3.11, 9.064, 7.673], [5.75, 7.68, 1.036], [0.411, 0.706, 1.773], [7.212, 1.775, 5.315], [0.112, 2.342, 10.131], [6.274, 8.129, 3.685], [1.265, 4.68, 10.064], [0.38, 2.17, 6.376], [9.613, 1.7, 4.166], [1.969, 5.502, 3.583], [6.777, 9.756, 0.054], [8.203, 6.998, 5.076], [4.421, 6.53, 4.379], [2.156, 2.847, 1.551], [9.127, 1.601, 8.041], [3.946, 6.299, 9.476], [8.846, 9.938, 9.256], [6.199, 5.386, 2.247], [5.818, 1.671, 10.305], [6.631, 6.826, 9.265], [9.208, 5.546, 0.837], [7.674, 10.257, 3.51], [0.4, 8.877, 0.093], [3.412, 8.907, 10.212], [6.724, 2.476, 7.961], [3.236, 0.737, 0.964], [0.5, 9.333, 7.607], [3.644, 5.268, 1.426], [8.437, 1.474, 0.066], [5.546, 10.005, 5.37], [7.491, 4.282, 4.355], [3.846, 0.247, 3.832], [3.662, 0.97, 8.995], [3.382, 6.576, 6.997], [7.902, 3.017, 2.189], [5.719, 10.311, 8.495], [8.087, 7.425, 2.065], [6.123, 5.393, 6.124], [6.796, 4.262, 0.048]], "Ta": [[9.135, 3.446, 3.568], [2.314, 2.419, 6.112], [1.729, 8.978, 9.03], [7.097, 9.12, 1.833], [10.028, 7.71, 1.36], [2.629, 6.251, 5.162]], "Zr": [[4.752, 10.498, 10.543], [2.552, 5.158, 8.395], [7.459, 8.912, 5.378], [5.831, 0.945, 3.811], [8.995, 3.396, 0.492], [10.48, 3.17, 8.165], [1.627, 4.769, 1.753], [9.086, 1.004, 6.139], [5.252, 6.427, 7.759], [10.14, 0.232, 10.537], [9.94, 10.362, 3.21], [4.279, 10.51, 7.018], [2.29, 1.119, 2.78], [5.213, 3.769, 1.273]]}}, "run_times": ["melt and quench on the learned potential PET-MAD-S 1.6 (with VASP's single points, to correct its pressure), 6 runs (99 to 102 atoms): 3,062 to 4,533 s each on 4 vCPUs (Intel Xeon).", "r²SCAN+rVV10 relaxation in VASP, 6 runs (99 to 102 atoms): 318 to 616 s each on 16 vCPUs (AMD EPYC, Intel Xeon).", "r²SCAN response to a field in VASP, 4 runs (99 atoms): 962 to 2,833 s each on 16 vCPUs (AMD EPYC, Intel Xeon).", "r²SCAN+rVV10 force constants in VASP, 4 runs (99 atoms): 455 to 946 s each on 16 vCPUs (AMD EPYC, Intel Xeon).", "r²SCAN+rVV10 elastic constants in VASP, 6 runs (99 to 102 atoms): 996 to 1,662 s each on 16 vCPUs (AMD EPYC, Intel Xeon).", "HSE06 levels in VASP, 4 runs (99 atoms): 162 to 428 s each on 16 vCPUs (AMD EPYC, Intel Xeon).", "r²SCAN optical spectrum in VASP, 4 runs (99 atoms): 475 to 1,246 s each on 16 vCPUs (AMD EPYC, Intel Xeon)."]}